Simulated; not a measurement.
{"formula": "Na2PdS2", "space_group": "Cmc2_1", "property": "Raman spectrum", "method": {"name": "harmonic modes at Γ, from force constants, Born charges and Raman tensors by perturbation theory in r²SCAN, with Placzek's formula for a powder's areas at 532 nm and 300 K, off resonance", "program": "The DFT code, with our own scripts for the modes, their symmetries and their areas", "known_error": "In our tests on 40 insulators, half of 110 measured Raman lines were met within 1.4%, and nine in ten within 7%; the line of largest area was the one that is measured strongest in 8 of 10 crystals (whose spectra we took from memory), and no efficiency was set against a measured one."}, "notes": ["Strongest means of largest area. Widths aren't calculated, and a narrow line may stand taller.", "Only a few kinds of bond are examined in naming a mode's motion, so it may also stretch others.", "Stability away from Γ wasn't calculated.", "The remaining notes are on the crystal's structure and ground state.", "The gap in r²SCAN is typically 20 to 30% too narrow, by our tests."], "caution": "Some of these results are doubtful; see the notes after them.", "values": {"lines_allowed_by_symmetry": 27, "strongest_line_cm-1": 330, "strongest_line_percent_of_area": 18, "strongest_line_efficiency_1e-9_per_cm_per_sr": 710, "total_efficiency_1e-9_per_cm_per_sr": 3900, "lines": [{"frequency_cm-1": 35, "symmetry": "A2", "area_percent_of_strongest": null, "kinetic_energy_and_motion": "Pd 54%, S 31%, Na 15%"}, {"frequency_cm-1": 59, "symmetry": "A1", "area_percent_of_strongest": 15, "kinetic_energy_and_motion": "Pd 62%, S 26%"}, {"frequency_cm-1": 81, "symmetry": "B2", "area_percent_of_strongest": "<1", "kinetic_energy_and_motion": "Pd 70%, S 28%"}, {"frequency_cm-1": 92, "symmetry": "A1", "area_percent_of_strongest": 29, "kinetic_energy_and_motion": "S 52%, Na 44%"}, {"frequency_cm-1": 105, "symmetry": "A2", "area_percent_of_strongest": 9, "kinetic_energy_and_motion": "Na 98%"}, {"frequency_cm-1": 110, "symmetry": "B2", "area_percent_of_strongest": 62, "kinetic_energy_and_motion": "Na 52%, S 41%"}, {"frequency_cm-1": 111, "symmetry": "B1", "area_percent_of_strongest": "<1", "kinetic_energy_and_motion": "Na 94%"}, {"frequency_cm-1": 122, "symmetry": "A1", "area_percent_of_strongest": 2, "kinetic_energy_and_motion": "Na 82%"}, {"frequency_cm-1": 127, "symmetry": "B1", "area_percent_of_strongest": 6, "kinetic_energy_and_motion": "Na 84%"}, {"frequency_cm-1": 127, "symmetry": "A2", "area_percent_of_strongest": 2, "kinetic_energy_and_motion": "Na 86%"}, {"frequency_cm-1": 135, "symmetry": "B2", "area_percent_of_strongest": 2, "kinetic_energy_and_motion": "Na 63%, Pd 23%"}, {"frequency_cm-1": 158, "symmetry": "A1", "area_percent_of_strongest": 9, "kinetic_energy_and_motion": "Na 87%"}, {"frequency_cm-1": 169, "symmetry": "B2", "area_percent_of_strongest": 5, "kinetic_energy_and_motion": "Na 66%, S 24%"}, {"frequency_cm-1": 169, "symmetry": "A1", "area_percent_of_strongest": 2, "kinetic_energy_and_motion": "Na 40%, Pd 31%, S 29%"}, {"frequency_cm-1": 172, "symmetry": "B2", "area_percent_of_strongest": 16, "kinetic_energy_and_motion": "Na 91%"}, {"frequency_cm-1": 192, "symmetry": "A1", "area_percent_of_strongest": 24, "kinetic_energy_and_motion": "Na 59%, S 37%"}, {"frequency_cm-1": 203, "symmetry": "B2", "area_percent_of_strongest": 7, "kinetic_energy_and_motion": "S 52%, Na 41%"}, {"frequency_cm-1": 220, "symmetry": "B2", "area_percent_of_strongest": 16, "kinetic_energy_and_motion": "Na 60%, S 39%"}, {"frequency_cm-1": 223, "symmetry": "A1", "area_percent_of_strongest": 10, "kinetic_energy_and_motion": "S 51%, Na 47%"}, {"frequency_cm-1": 280, "symmetry": "A2", "area_percent_of_strongest": 8, "kinetic_energy_and_motion": "S 98%; stretches Pd–S"}, {"frequency_cm-1": 280, "symmetry": "B1", "area_percent_of_strongest": 52, "kinetic_energy_and_motion": "S 98%; stretches Pd–S"}, {"frequency_cm-1": 309, "symmetry": "B1", "area_percent_of_strongest": 6, "kinetic_energy_and_motion": "S 65%, Pd 34%; stretches Pd–S"}, {"frequency_cm-1": 310, "symmetry": "A2", "area_percent_of_strongest": 1, "kinetic_energy_and_motion": "S 65%, Pd 34%; stretches Pd–S"}, {"frequency_cm-1": 310, "symmetry": "A1", "area_percent_of_strongest": 15, "kinetic_energy_and_motion": "S 71%, Pd 27%; stretches Pd–S"}, {"frequency_cm-1": 317, "symmetry": "B2", "area_percent_of_strongest": 56, "kinetic_energy_and_motion": "S 81%, Pd 17%; stretches Pd–S"}, {"frequency_cm-1": 330, "symmetry": "B2", "area_percent_of_strongest": 100, "kinetic_energy_and_motion": "S 86%; stretches Pd–S"}, {"frequency_cm-1": 330, "symmetry": "A1", "area_percent_of_strongest": 98, "kinetic_energy_and_motion": "S 92%; stretches Pd–S"}], "optical_modes_by_where_symmetry_allows_them": {"Raman": "5A2", "Raman and infrared": "9A1 + 4B1 + 9B2"}, "mean_electronic_permittivity": 6.08}, "structure": {"cell": {"a": 3.552, "b": 10.323, "c": 10.87}, "sites": [["Na", "4a", 0, 0.068, 0], ["Na", "4a", 0, 0.3268, 0.2103], ["Pd", "4a", 0, 0.366, 0.8742], ["S", "4a", 0, 0.046, 0.2574], ["S", "4a", 0, 0.2202, 0.4932]], "relaxed_in": "r²SCAN", "starting_structure": "a calculated one from the Materials Project"}, "ground_state": {"method": "r²SCAN", "program": "dft", "energy_above_hull_meV_per_atom": 0, "magnetic_order": "none"}, "notes_on_the_results": {"notes": ["Its lines under 50 cm⁻¹ aren't counted among the strongest, in the shares or in the efficiencies. They lie close to the laser's own line, and their areas go nearly as the inverse square of an unsure frequency. As calculated, and in percent of the strongest line above 50 cm⁻¹, the area is 34 at 35 cm⁻¹.", "The line at 330 cm⁻¹ is 98% as strong as the strongest, so a small error could make them change places.", "A spectrum might not resolve the strongest and the line at 330.0 cm⁻¹. As one line, they would have an efficiency of 1406 × 10⁻⁹ per cm and steradian, but only vibrations that symmetry makes equal count as one line here.", "In the vibration at 330 cm⁻¹, with the largest move of an atom taken as 0.1 Å, the first-order changes of length include −0.08 to +0.08 Å for Pd–S (2.36 to 2.37 Å long) and −0.09 to +0.09 Å for Na–S (2.81 to 3.27 Å long, and changing most at 2.81).", "For the three strongest lines above 50 cm⁻¹, the sites with at least 15% of the kinetic energy are: S1 (84%) in the B2 line at 330 cm⁻¹; S1 (76%) and S2 (16%) in the A1 line at 330 cm⁻¹; Na2 (47%), S2 (25%) and S1 (16%) in the B2 line at 110 cm⁻¹. An element's sites are numbered in the structure's order.", "With a least direct gap of only 1.67 eV in r²SCAN, the Raman strengths are rough, and in our test a gap of 1.2 eV gave ZnO the wrong strongest line. They grow fast as a gap narrows, so any error in the gap shows in them, and a laser of 2.33 eV that is near the real gap, or above it, gives other strengths, by resonance.", "Polar modes are given at their transverse frequencies, with only the Raman area that is scattered within about 15 cm⁻¹ of those. Their longitudinal and oblique waves scatter at other frequencies, up to 348 cm⁻¹, and are left out of the lines, the total and the shares.", "The remaining notes are on the crystal's structure and ground state.", "An estimate puts this formula's other structure higher. It rests on a stored DFT result in the DFT code's r²SCAN+rVV10, shifted by a fit to the scale of the DFT code's r²SCAN. Only the shift depends on a structure that a learned potential relaxed."]}, "run_times": {"this_property": ["r²SCAN DFPT Γ-point phonons, permittivity and Born charges with their ground state (10 atoms, 80 k-points, further k-points of its own for the field's response): 45 s on 16 vCPUs (AMD EPYC).", "r²SCAN DFPT Raman tensors and χ⁽²⁾ with their ground state (10 atoms, 147 k-points, 484-point k-mesh for the density and further k-points of its own for the field's response): 8.7 min on 16 vCPUs (Intel Xeon).", "Together these used 2.5 vCPU-hours."]}}